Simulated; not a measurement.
{"formula": "Cs2RbMnF6", "space_group": "I4/m", "property": "band gap", "method": {"name": "HSE06, without phonons or spin–orbit coupling", "program": "dft", "known_error": "In our tests on 44 magnetic insulators of 3d metals, HSE06 missed the measured gap, mostly an edge of absorption, by 0.7 eV on average, and was usually too wide."}, "notes": ["The least direct gap is taken within one spin.", "Excitations within a partly filled d shell can absorb light far below this gap.", "Coordinates of k are in the reciprocal axes of the conventional cell.", "The remaining notes are on the crystal's structure and ground state.", "r²SCAN+U can choose the wrong magnetic order, or give one to a crystal that really has none."], "caution": "The crystal's structure or ground state is in some doubt; see the notes after the results.", "values": {"band_gap_eV": 3.54, "gap_type": "indirect", "valence_top_at": "zone-boundary point k = (0.5, 0, 0.5)", "conduction_bottom_at": "zone-boundary point k = (0.5, 0.5, 0)", "least_direct_gap_eV": 3.59, "least_direct_gap_at": "zone-boundary point k = (0.5, 0.5, 0.5)", "sizes_of_the_largest_moments_within_atomic_spheres_μB": {"Mn": 3.31}}, "structure": {"cell": {"a": 6.417, "c": 9.531}, "sites": [["Cs", "4d", 0, 0.5, 0.25], ["Rb", "2a", 0, 0, 0], ["Mn", "2b", 0, 0, 0.5], ["F", "4e", 0, 0, 0.2796], ["F", "8h", 0.2896, 0.2979, 0]], "relaxed_in": "r²SCAN+U (U = 1.7 eV on Mn)", "starting_structure": "a calculated one from the Open Quantum Materials Database"}, "ground_state": {"method": "r²SCAN+U", "program": "dft", "energy_above_hull_meV_per_atom": 0, "band_gap_eV": 1.71, "magnetic_order": "ferromagnetic", "kind_of_order_is_decided_in_this_method": false}, "notes_on_the_results": {"notes": ["Both edges belong to the majority spin.", "The remaining notes are on the crystal's structure and ground state.", "The crystal's structure is within 0.1 Å of space group I4/mmm.", "The magnetic order is undecided, since the lowest states are too close to rank with confidence."]}, "run_times": {"this_property": ["HSE06 single point with band energies (10 atoms, 4×4×4 k-mesh, bands at 1 k-point, spin-polarised): 31 s on 16 vCPUs (Intel Xeon)."]}}